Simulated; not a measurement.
{"formula": "La2O3", "space_group": "P-3m1", "property": "point defect", "of": {"defect": "Ir on La's site"}, "method": {"name": "HSE06 supercell at one k-point, with the atoms relaxed from where r²SCAN left them after a search in PBEsol, and corrected for its size", "program": "VASP 6.6.1, with our DFT code for the band gap and the permittivities, and pydefect 0.10.1 for the correction", "known_error": "Twelve levels of V to Ni in five semiconductors, none an oxide or halide, lay 0.2 eV too near the valence band on average and up to 0.75; those tests had no relaxation in the hybrid and no 4d or 5d guest. This method failed a later check on impurities of many sorts, though it would have passed without the cases in Ge. It missed 11 of 52 measured levels, and we allowed at most a fifth. With each missed one put at a band edge, it was off by 17% of the gap on average, and a guess of mid-gap by 24%. That leaves out 54 more, which it hadn't settled or hadn't been run for. Of the 33 in hosts other than Ge it missed 2, and was off by 9%, against that guess's 24%."}, "notes": ["Charges from +4 to −2 were calculated, in a supercell of 60 atoms whose images lie 10.0 Å apart. There, at one mean-value k-point, away from Γ, VASP relaxed 35 defect structures with PBEsol, and then, with r²SCAN, the best at each charge that the defect held. A relaxation stops, often at its first step in the second functional, once it is predicted to gain under 4 meV more in the first or 8 meV in the second, and that gain is counted. One that runs out of steps may have up to 50 meV left. The size correction (after Kumagai and Oba) uses a static permittivity of 26 to 27 by axis.", "Each charge's spin was chosen at a k-point that splits degenerate levels, and in PBEsol unless another came close there, so a higher one may be the true one. An electron that might trap itself beside it wasn't sought. Only the nearest neighbours are listed, so longer bonds may be left out.", "Spin–orbit coupling is left out, though it is strong in the 5d shell of Ir, so any level or spin that involves that shell is less sure.", "The remaining notes are on the crystal's structure and ground state.", "The gap in r²SCAN is typically 20 to 30% too narrow, by our tests."], "caution": "Some of these results are doubtful; see the notes after them.", "structure": {"cell": {"a": 3.935, "c": 6.126}, "sites": [["La", "2d", "1/3", "2/3", 0.2461], ["O", "1a", 0, 0, 0], ["O", "2d", "1/3", "2/3", 0.6461]], "relaxed_in": "r²SCAN", "starting_structure": "a calculated one from the Materials Project"}, "values": {"host_band_gap_eV": 5.28, "further_charges_may_be_stable": true}, "ground_state": {"method": "r²SCAN", "program": "our DFT code", "energy_above_hull_meV_per_atom": 0, "magnetic_order": "none"}, "notes_on_the_results": {"notes": ["VASP then relaxed the perfect cell and seven of the defect's structures in HSE06, on the same lattice. The perfect cell's atoms moved by up to 0.01 Å, which gained 0.01 eV, and the defect's structures were given the same moves beforehand. The valence-band top is the perfect cell's highest level, moved by r²SCAN's step from its k-point to the true top. The gap of 5.28 eV is HSE06's by our DFT code on r²SCAN's structure, less the 0.01 eV by which relaxing narrowed it at the cell's k-point.", "With r²SCAN, VASP also ran the states that are stable or nearly so in a larger supercell, of 120 atoms whose images lie 13.6 Å apart, but not every run there finished and came to rest. So they all keep the first cell's energies.", "As the Fermi level rises through the gap, the defect's charge goes from +4 to +3, then +2, then 0, then −1, then −2. (+4/+3) lies 0.03 eV above the valence-band top and 5.25 eV below the conduction-band bottom. (+3/+2) lies 1.29 eV above the valence-band top and 3.98 eV below the conduction-band bottom. (+2/0) lies 1.81 eV above the valence-band top and 3.47 eV below the conduction-band bottom. It takes more than one electron at once, but there the charge +1 lies 0.01 eV higher, so near that a negative U isn't shown. (0/−1) lies 2.63 eV above the valence-band top and 2.65 eV below the conduction-band bottom. (−1/−2) lies 3.09 eV above the valence-band top and 2.19 eV below the conduction-band bottom.", "Counting from the valence-band top, the study from r²SCAN's energies, in HSE06's gap of 5.29 eV on r²SCAN's structure, has (+4/+3) at 0.46 eV; (+3/+2) at 1.65 eV; (+2/+1) at 1.83 eV; (+1/0) at 1.96 eV; (0/−1) at 2.71 eV; (−1/−2) at 3.05 eV.", "At a charge of 0, with two unpaired electrons and 74% of the atoms' spin on one Ir, it has 4 O at 1.89 to 2.06 Å, where La had 7 O at 2.36 to 2.73 Å (of which 3 O are now 3.57 to 3.87 Å away), and lies 1.1 Å off the site. At a charge of −1, with one unpaired electron and 80% of the atoms' spin on one Ir, it has 4 O at 1.98 to 2.10 Å, where La had 7 O at 2.36 to 2.73 Å (of which 3 O are now 3.68 to 3.92 Å away), and lies 1.2 Å off the site. At a charge of −2, it has 4 O at 2.06 to 2.17 Å, where La had 7 O at 2.36 to 2.73 Å (of which 3 O are now 3.75 to 3.99 Å away), and lies 1.3 Å off the site. At a charge of +2, with two unpaired electrons and 70% of the atoms' spin on one Ir, it has 6 O at 1.93 to 2.09 Å, where La had 7 O at 2.36 to 2.73 Å (of which 1 O is now 3.86 Å away), and lies 0.3 Å off the site, and one O atom has moved 1.1 Å away from the defect's site. At a charge of +3, with three unpaired electrons and 63% of the atoms' spin on one Ir, it has 6 O at 1.95 to 1.99 Å, where La had 7 O at 2.36 to 2.73 Å (of which 1 O is now 3.81 Å away), and one O atom has moved 1.1 Å away from the defect's site.", "The defect's own relaxation in HSE06 gained 0.10 eV at +4, 0.04 eV at +3, 0.10 eV at +2, 0.02 eV at +1, 0.01 eV at 0, 0.02 eV at −1 and 0.02 eV at −2.", "At a charge of 0 the defect can capture an electron from the conduction-band bottom, which frees 2.65 eV. The atoms then move, by 2.6 amu^½ Å in mass-weighted distance, and give 1.03 eV to phonons, so the emission peaks at 1.62 eV. Of that relaxation, 0.36 eV is the correction for the cell's size, mostly for the ions' polarisation beyond it. The motion and its forces are only those within the cell. By the forces that set off that motion, the phonons' mean energy is 70 meV, and so the Huang–Rhys factor is 15. That makes the band 0.63 eV wide at half its height in the cold, and 0.68 eV at 300 K. The two states' parabolas cross 0.64 eV up, which is the classical barrier to capture without light. Any error in HSE06's gap passes into these energies. Stiff modes rule the phonons' mean energy, so the Huang–Rhys factor is a lower bound. This isn't the light of a transition within Ir's own d or f shells, which wasn't calculated. In our one test, HSE06 put the emission of C in GaN 0.6 eV too low.", "Where Ir has a partly filled d or f shell, its levels are less sure, since its starting structures and spins come from semilocal functionals, and a hybrid too can misplace such a shell. Much of the conduction-band bottom lies on La, whose 4f levels r²SCAN misplaces, so the defect's levels are less sure than usual. That near the valence-band top, and at so high a charge, (+4/+3) may not lie in the gap at all, given the error of the correction for the cell's size.", "In the study in r²SCAN, the last hole at a charge of +4 is bound hardly more deeply, if at all, than one that traps itself in the perfect crystal, which gains 0.50 eV with its self-interaction avoided. So it may belong or pass to the host, and that charge may not be stable. HSE06 often makes so wide a gap too narrow, by a few tenths of an eV or, in the widest, by over 2 eV, so levels may lie further from one edge or both than is given, and one just inside the true gap may be missed.", "The functionals r²SCAN, HSE06 and DD-RSH-CAM agree that this defect can turn positive (a donor level) or negative (an acceptor level), but not on its charges: in r²SCAN and DD-RSH-CAM it is stable at a charge of +4, +3, +2, +1, 0, −1 and −2; in HSE06 at +4, +3, +2, 0, −1 and −2. A level counts here however deep it is, and needn't dope the crystal. Further charges may be stable in HSE06 and DD-RSH-CAM. Of the levels that can be compared, (+4/+3) differs most: r²SCAN, HSE06 and DD-RSH-CAM put it 9%, 1% and 12% of the way up their gaps, and differ by 11% of the gap. These results aren't independent: each hybrid starts from r²SCAN's structures and spins and tries no other charge, and r²SCAN takes HSE06's band edges.", "Across a series of dopants on La's site in this crystal, r²SCAN and HSE06 mostly agree on the trend of the levels that both give as values. Among 10 dopants, 46 pairs of those levels have the same charges and lie at least 5% of the gap apart in some functional, and both put 45 of these pairs in the same order. That leaves out any level that one of them doesn't settle, on which they may agree less. On whether a dopant can turn positive, negative, both or neither anywhere in the gap, they agree for 9 of the 9 whose stable charges both give. DD-RSH-CAM has too few of those levels to be compared."]}, "run_times": {"this_property": ["Our DFT code, r²SCAN single point (5 atoms, 144 k-points): 5 s on 4 vCPUs (AMD EPYC).", "Our DFT code, HSE06 single point with band energies (5 atoms, 75 k-points, bands at 7 k-points): 27 s on 16 vCPUs (AMD EPYC).", "Our DFT code, r²SCAN single point with band energies (5 atoms, 288 k-points, bands at 4 k-points): 5 s on 4 vCPUs (AMD EPYC).", "Our DFT code, r²SCAN DFPT Γ-point phonons, permittivity and Born charges with their ground state (5 atoms, 144 k-points, further k-points of its own for the field's response): 17 s on 4 vCPUs (AMD EPYC).", "pydefect, finite-size charge corrections, 50 runs: 1 to 3 s each on 4 vCPUs, summing to 2.1 min.", "Its runs, timed or not, include those on the perfect crystal, and the semilocal search for the defect's structures."]}}